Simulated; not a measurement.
{"formula": "ZrNiRhPd", "space_group": "Pmmm", "property": "relaxed structure and formation energy", "method": {"name": "r²SCAN", "program": "dft", "known_error": "On magnetic metals in our tests, it missed measured formation enthalpies by 0.08 eV per atom and volumes by 2% on average. Its competing phases and elements may have used any of our builds. Put on one zero, their energies agreed within 0.13 meV per atom in nine of ten, but about one magnetic run in fifty ended in another state."}, "notes": ["A learned potential took the relaxation's first steps, and DFT finished it. No distortion of lower symmetry was looked for, except any that an order of spins or orbitals brings, so the crystal may be unstable against one.", "The hull is built from a list of measured and predicted phases of these elements, in the same method. Most of those were relaxed by a learned potential and then loosely by DFT, which in a few left the potential's cell as it was.", "In our tests the cohesive energies of 22 transition metals missed by 0.4 eV per atom on average, and a compound carries its elements' errors in proportion.", "The states at the Fermi level are averaged over about 0.1 eV.", "Our list of phases has no other structure of this formula, so none was compared.", "r²SCAN can give a metal moments that are too large, or that the real one lacks, and can choose the wrong order."], "values": {"formation_energy_eV_per_atom": -0.657, "energy_above_hull_meV_per_atom": 27, "cohesive_energy_eV_per_atom": 5.63, "band_gap_eV": 0.0, "states_at_fermi_level_per_eV_per_atom": 0.65, "unenhanced_sommerfeld_coefficient_mJ_per_K2_per_mol_of_atoms": 1.53, "density_g_per_cm3": 10.12, "volume_Å3_per_atom": 14.74, "magnetic_order": "ferromagnetic", "kind_of_order_is_decided_in_this_method": true, "net_moment_μB_per_formula_unit": 0.56, "dimensions_of_bonding": 3, "is_polar": false, "nearest_neighbours_Å": {"Ni–Pd": 2.71, "Zr–Rh": 2.71}, "neighbours": {"Zr": "4 Rh at 2.71 Å, 4 Pd at 2.77 Å and 4 Ni at 2.78 Å [cuboctahedron]", "Ni": "4 Pd at 2.71 Å, 4 Rh at 2.77 Å and 4 Zr at 2.78 Å [cuboctahedron]", "Rh": "4 Zr at 2.71 Å, 4 Ni at 2.77 Å and 4 Pd at 2.78 Å [cuboctahedron]", "Pd": "4 Ni at 2.71 Å, 4 Zr at 2.77 Å and 4 Rh at 2.78 Å [cuboctahedron]"}, "shortest_distances_of_other_pairs_Å": {"Zr–Zr": 3.82, "Ni–Ni": 3.82, "Rh–Rh": 3.82, "Pd–Pd": 3.82}, "lowest_mixture_of_other_formulas": [{"formula": "ZrNi2Rh", "space_group": "P4/mmm", "share_of_atoms": 0.4, "formation_energy_eV_per_atom": -0.551, "structure_is_from": "Alexandria"}, {"formula": "Zr2RhPd5", "space_group": "Pbam", "share_of_atoms": 0.4, "formation_energy_eV_per_atom": -0.835, "structure_is_from": "OQMD"}, {"formula": "ZrNiRh2", "space_group": "P4/mmm", "share_of_atoms": 0.2, "formation_energy_eV_per_atom": -0.646, "structure_is_by_analogy": true}], "energy_above_that_mixture_meV_per_atom": 27}, "structure": {"cell": {"a": 3.818, "b": 3.841, "c": 4.02}, "sites": [["Zr", "1a", 0, 0, 0], ["Ni", "1g", 0, 0.5, 0.5], ["Rh", "1f", 0.5, 0.5, 0], ["Pd", "1d", 0.5, 0, 0.5]], "relaxed_in": "r²SCAN", "before_relaxation": {"source": "a calculated one from the Alexandria database", "space_group": "Pmmm", "cell": {"a": 3.872, "b": 3.891, "c": 4.039}, "sites": [["Zr", "1a", 0, 0, 0], ["Ni", "1g", 0, 0.5, 0.5], ["Rh", "1f", 0.5, 0.5, 0], ["Pd", "1d", 0.5, 0, 0.5]]}}, "notes_on_the_results": {"notes": ["The formation energy is relative to ω-Zr (lower in r²SCAN than its usual form), ferromagnetic fcc Ni, fcc Rh and fcc Pd (ferromagnetic in r²SCAN, unlike the real metal; the moments lower that metal by about 10 meV per Pd atom)."]}, "run_times": {"relaxation_and_ground_state": ["The learned potential PET-OMat, first guess at the structure, which DFT may not use (4 atoms): 8 s on 4 vCPUs (AMD EPYC).", "r²SCAN single point, 13 runs: from 9 s (4 atoms, 150 k-points, spin-polarised) to 44 s (8 atoms, 350 k-points, spin-polarised, light settings) on 4 vCPUs (AMD EPYC), summing to 4.0 min.", "r²SCAN single point, 2 runs (8 atoms, spin-polarised): 12 s (384 k-points, light settings) and 27 s (12×12×12 k-mesh) on 16 vCPUs (AMD EPYC).", "r²SCAN relaxation, 3 runs (spin-polarised): from 16 s (4 atoms, 588 k-points, 4 steps) to 27 s (4 atoms, 3,456 k-points, 5 steps) on 16 vCPUs (AMD EPYC), summing to 63 s.", "r²SCAN single point, 3 runs (8 atoms, spin-polarised, light settings): from 49 s (392 k-points) to 96 s (350 k-points) on 4 vCPUs (AMD EPYC), summing to 3.2 min.", "r²SCAN single point (8 atoms, 350 k-points, spin-polarised, light settings): 26 s on 16 vCPUs (AMD EPYC).", "r²SCAN single point with band energies (4 atoms, 3,456 k-points, bands at 576 k-points, spin-polarised): 22 s on 16 vCPUs (AMD EPYC).", "Together these used 70 vCPU-minutes."]}}